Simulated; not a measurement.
{"formula": "Rb3AgPd2F9", "space_group": "P-3m1", "property": "band gap", "method": {"name": "HSE06, without phonons or spin–orbit coupling", "program": "dft", "known_error": "In our tests HSE06 left no gap in two magnets that are measured to have one of about 1 eV or more."}, "notes": ["The calculation keeps the crystal's symmetry, so it could miss a gap that needs orbitals or charges to order, or atoms to pair.", "Spin–orbit coupling, which is left out, can open a gap in a partly filled 4d or 5d shell.", "The remaining notes are on the crystal's structure and ground state.", "Without a U, r²SCAN can turn an insulating oxide or halide with moments into a metal.", "r²SCAN can give a metal moments that are too large, or that the real one lacks, and can choose the wrong order."], "structure": {"cell": {"a": 6.105, "c": 7.491}, "sites": [["Rb", "1a", 0, 0, 0], ["Rb", "2d", "1/3", "2/3", 0.338], ["Ag", "1b", 0, 0, 0.5], ["Pd", "2d", "1/3", "2/3", 0.8382], ["F", "3e", 0.5, 0, 0], ["F", "6i", 0.1717, 0.8283, 0.6756]], "relaxed_in": "r²SCAN", "starting_structure": "a calculated one from the Alexandria database"}, "values": {"band_gap_eV": 0.0}, "ground_state": {"method": "r²SCAN", "program": "dft", "energy_above_hull_meV_per_atom": 13, "band_gap_eV": 0.0, "magnetic_order": "antiferromagnetic"}, "notes_on_the_results": {"notes": ["The remaining notes are on the crystal's structure and ground state.", "The ground state's Fermi level lies about 0.2 eV below a gap of about 0.9 eV, with 2 holes between them for every 30 atoms."]}, "run_times": {"this_property": ["HSE06 single point with band energies, 2 runs (30 atoms, 50 k-points, bands at 4 k-points, spin-polarised): 2.9 to 3.6 min each on 32 vCPUs (Intel Xeon).", "PBEsol+U single point, 6 runs (30 atoms, 9 k-points, spin-polarised): 13 to 29 s each on 4 vCPUs (Intel Xeon), summing to 2.0 min.", "PBEsol+U search for the lowest filling of the orbitals (30 atoms, 9 k-points, spin-polarised, light settings): 27 s on 4 vCPUs (Intel Xeon).", "Together these used 3.6 vCPU-hours."]}}